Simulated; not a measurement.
{"formula": "SiH2S", "space_group": "Pmmn", "property": "spin–orbit splittings at the band edges", "method": {"name": "r²SCAN with spin–orbit coupling", "program": "dft", "known_error": "In our tests on 11 semiconductors with no atom heavier than tellurium, r²SCAN's split-off energies were typically 5% under the measured ones (in Carrier and Wei, arXiv:cond-mat/0403409), while its gaps are usually too narrow, and its spin splittings have had only one test against measurement (Sakano et al., arXiv:1205.3005)."}, "notes": ["The bands, and so the gap, were made self-consistent with spin–orbit coupling, with no atom moved.", "The crystal has an inversion, which with time reversal keeps every level twofold, so no band's spins are split.", "Coordinates of k are in the reciprocal axes of the conventional cell.", "The remaining notes are on the crystal's structure and ground state.", "The gap in r²SCAN+rVV10 is typically 20 to 30% too narrow, by our tests."], "structure": {"origin_choice": 2, "cell": {"a": 3.315, "b": 8.171, "c": 4.704}, "sites": [["Si", "2a", 0.25, 0.25, 0.113], ["H", "4e", 0.25, 0.1019, 0.932], ["S", "2b", 0.25, 0.75, 0.5991]], "relaxed_in": "r²SCAN+rVV10", "starting_structure": "a calculated one from the Alexandria database"}, "values": {"r²SCAN_gap_without_the_coupling_eV": 3.63, "r²SCAN_gap_with_the_coupling_eV": 3.63, "valence_top_at": "Γ", "conduction_bottom_at": "near k = (0.43, 0, 0)", "valence_spin_splitting_meV": 0, "valence_spin_splitting_coefficient_α_eV_Å": 0, "conduction_spin_splitting_meV": 0, "conduction_spin_splitting_coefficient_α_eV_Å": 0}, "ground_state": {"method": "r²SCAN+rVV10", "program": "dft", "energy_above_hull_meV_per_atom": 17, "magnetic_order": "none"}, "notes_on_the_results": {"notes": ["Without the coupling, neither edge is a threefold level that lies clear of the other bands, so no split-off energy is given."]}, "run_times": {"this_property": ["r²SCAN single point, 2 runs (8 atoms): 5 s (105 k-points) and 7 s (288 k-points) on 4 vCPUs (Intel Xeon).", "r²SCAN single point with band energies, 3 runs (8 atoms, 105 k-points): from 6 s (bands at 27 k-points) to 8 s (bands at 111 k-points) on 4 vCPUs (Intel Xeon), summing to 20 s.", "r²SCAN+SOC single point with band energies (8 atoms, 105 k-points, with a search for the band edges over many further k-points): 6 s on 16 vCPUs (Intel Xeon).", "Together these used 3.7 vCPU-minutes."]}}